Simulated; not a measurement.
{"formula": "ZrMo2Al4", "space_group": "I4/mmm", "property": "orbital make-up of the electronic states", "method": {"name": "r²SCAN, with Löwdin's projections of the states", "program": "our DFT code", "known_error": "In our tests on 61 crystals, our DFT code and VASP agreed within 0.05 eV on a centre and 1 point on a share nine times in ten, but another choice of orbitals often changes a share by 10 to 60% of itself, and typically moves a centre by 0.1 eV, or by 0.3 for an early metal's d and 0.7 for a metal's p."}, "notes": ["Our DFT code projects the states on free atoms' orbitals, made orthogonal by Löwdin's method, and our own script averages over energy, so counts and shares are approximate.", "A shell's centre is the mean energy of the middle 80% of its filled states, over all its element's atoms, and its marks are the means around their 10% and 90% points. Its count includes its share of the bonds, so a formally empty shell has one too.", "Energies are from the Fermi level, and states are counted down to −17 eV. A shell may have gaps between its marks, so its centre is a mean and needn't be a level. Weight in a distant band can pull a mark far out, and the centre too.", "Densities of states are of both spins, and are converged to about 5%, except beside narrow peaks and in dips. Those at the Fermi level are averaged over about 0.1 eV, so beside a steep edge they take in its tail.", "The rest of the states lies in shells that aren't named, such as most elements' outer s, or in no orbital, as between the atoms. Most metals' empty p shells aren't projected on, so their neighbours' counts and shares take in part of that weight."], "structure": {"cell": {"a": 6.599, "c": 5.271}, "sites": [["Zr", "2a", 0, 0, 0], ["Mo", "4d", 0, 0.5, 0.25], ["Al", "8h", 0.3042, 0.3042, 0]], "relaxed_in": "r²SCAN", "starting_structure": "a calculated one, made by putting other elements into a structure from the Materials Project or the Crystallography Open Database and relaxing it with the learned potential PET-OMat"}, "values": {"filled_shells": {"Zr 4d": {"electrons_per_atom": 3.1, "centre_eV": -2.02, "lower_mark_eV": -5.5, "upper_mark_eV": -0.3}, "Mo 4d": {"electrons_per_atom": 5.5, "centre_eV": -2.45, "lower_mark_eV": -4.9, "upper_mark_eV": -0.6}, "Al 3p": {"electrons_per_atom": 2.2, "centre_eV": -3.39, "lower_mark_eV": -7.0, "upper_mark_eV": -1.1}}, "states_at_the_fermi_level_per_eV_per_atom": 0.46, "mean_states_per_eV_per_atom_in_ranges_from_the_fermi_level": {"−1.5 to 0 eV": 0.59, "−0.3 to 0 eV": 0.6, "0 to 0.3 eV": 0.51, "0 to 1.5 eV": 0.51}, "shares_at_the_fermi_level_percent": {"Mo 4d": 46, "Zr 4d": 30, "Al 3p": 15, "the rest": 8}, "states_at_the_fermi_level_per_eV_per_atom_of_its_element": {"Zr 4d": 0.97, "Mo 4d": 0.75, "Al 3p": 0.12}}, "ground_state": {"method": "r²SCAN", "program": "our DFT code", "energy_above_hull_meV_per_atom": 35, "magnetic_order": "none"}, "notes_on_the_results": {"notes": ["Within 1.5 eV of the Fermi level the density of states, per eV and atom and averaged over about 0.1 eV, is highest (0.96) at −1.10 eV. Within 1.5 eV of the Fermi level it is lowest (0.30) at +0.75 eV."]}, "run_times": {"this_property": ["Our DFT code, r²SCAN single point with density of states (7 atoms, 9×9×9 k-mesh, 16×16×16 k-mesh for the density of states): 11 s on 16 vCPUs (AMD EPYC)."]}}